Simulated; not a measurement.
{"material": "amorphous Ti₄₁W₂₄Nb₁₉Zn₁₆ oxide", "family": "optical oxide films and glasses", "design": {"base": "Ti", "second": "Zn", "second_percent": 16, "third": "Nb", "third_percent": 19, "fourth": "W", "fourth_percent": 24}, "nominal_atomic_percent": {"Nb": 5.98, "O": 68.5, "Ti": 12.91, "W": 7.56, "Zn": 5.04}, "method": "One cell of this glass, which learned potentials quenched from the melt and DFT then relaxed. One cell's values scatter about the glass's. Springs kept the hot anions from pairing. So fast a quench leaves more disorder than a real glass has, and the composition may really crystallise or unmix. VASP then calculated the cells in r²SCAN+rVV10 at one k-point, without spin. A cell counts as relaxed if no force is over 0.15 eV/Å. A learned potential proposes how the ions follow a strain or a field, and directions in which it slides are pinned. That can leave one cell's modulus a fifth too high. The moduli are Voigt's averages, an upper bound. Neighbours are counted within 1.32 times the cation's usual distance to its three nearest anions, and their means are over the cations. The mean bond length averages each kind of bond's median. The formation energy is from the elements' crystals and molecules, whose runs had their own cutoff and k-meshes, with no correction. The electrons' responses are plain r²SCAN's. The spectrum is of independent electrons on a finer mesh, with the empty bands raised by HSE06's shift. Tauc's line is fitted where α is 30,000 to 200,000 per cm, and no gap is given where it ends well below the cells' lowest transitions. The index is at 633 nm, from ε∞ in a finite field, with that spectrum's dispersion.", "check_against_measurements": {"summary": "Against measurements on dense films and bulk glasses of oxides and oxynitrides, this method's mean error, and its root-mean-square error in a change, were: density 1% low and 5% (45 cases); Young's modulus 18% low and 21% (29 cases); index 1% high and 3% (34 cases); dielectric constant κ 3% low and 37% (76 cases); Tauc gap 13% low and 23% (31 cases, and 1 with no value). Over amorphous materials of all sorts, they were 1% high and 2% for 50 bond lengths, and 1% high and 13% for 53 coordination numbers. No formation energy or thermal conductivity was compared.", "properties": {"density": {"bar": "met", "least_change_taken_as_resolved": "12%"}, "Young's modulus": {"bar": "missed, with an error in a change of 21% (23% among films), against a bar of 11% and 64% for predicting no change", "least_change_taken_as_resolved": "26%"}, "refractive index": {"bar": "missed, with an error in a change of 4.1% among films, against a bar of 3.5% and 19% for predicting no change", "least_change_taken_as_resolved": "7%"}, "dielectric constant κ": {"bar": "missed, with an error in a change of 37% (45% among films), against a bar of 15% and 90% for predicting no change", "least_change_taken_as_resolved": "57%"}, "Tauc gap": {"bar": "missed, with an error in a change of 23%, against a bar of 9% and 39% for predicting no change", "least_change_taken_as_resolved": "26%"}, "mean bond length": {"bar": "missed, with an error in a change of 2.7% among films, against a bar of 2% and 22% for predicting no change", "least_change_taken_as_resolved": "4%"}, "mean coordination number": {"bar": "missed, with an error in a change of 13% (15% among films), against a bar of 10% and 69% for predicting no change", "least_change_taken_as_resolved": "17%"}}}, "atoms_in_the_cell": {"Nb": 6, "O": 70, "Ti": 13, "W": 8, "Zn": 5}, "density_g_per_cm3": 4.908, "youngs_modulus_gpa": 68.907, "mean_coordination": 5.062, "mean_bond_length_angstrom": 1.898, "formation_energy_ev_per_atom": -2.703, "bulk_modulus_gpa": 49.535, "shear_modulus_gpa": 27.168, "failures": [], "structure_from_the_learned_potential": {"cubic_cell_side_angstrom": 11.142, "positions_angstrom": {"Nb": [[3.66, 3.696, 5.724], [9.985, 7.469, 0.892], [9.449, 9.022, 3.942], [0.79, 2.013, 6.989], [7.54, 4.837, 2.364], [6.093, 1.204, 6.669]], "O": [[7.088, 3.115, 7.349], [9.157, 4.842, 6.048], [1.767, 5.199, 1.32], [6.846, 3.016, 2.617], [3.885, 10.399, 0.736], [8.069, 4.827, 9.312], [4.521, 3.628, 1.046], [9.362, 8.771, 6.275], [3.615, 3.386, 7.792], [4.597, 7.973, 7.166], [3.553, 4.198, 4.0], [3.157, 8.118, 10.741], [2.411, 6.935, 4.018], [0.19, 6.599, 6.276], [1.547, 10.488, 10.281], [2.715, 5.529, 6.611], [10.775, 9.128, 8.733], [10.031, 2.109, 4.345], [9.66, 7.041, 4.422], [3.122, 9.477, 2.904], [5.141, 5.11, 5.989], [9.227, 6.844, 8.091], [3.707, 5.229, 10.07], [4.924, 2.305, 5.646], [10.226, 5.441, 0.634], [1.95, 2.794, 5.705], [1.861, 3.142, 10.085], [0.061, 6.835, 2.405], [5.121, 7.698, 4.631], [10.949, 1.338, 10.231], [5.81, 7.069, 10.575], [1.374, 6.528, 9.09], [6.0, 1.177, 0.445], [5.636, 3.655, 9.762], [7.584, 1.041, 5.619], [5.179, 10.807, 6.498], [2.054, 1.13, 0.964], [2.899, 9.591, 5.568], [0.49, 4.874, 3.863], [0.313, 7.955, 11.077], [6.319, 6.263, 8.108], [1.399, 0.238, 3.209], [8.026, 6.875, 2.152], [6.902, 4.909, 0.627], [4.2, 10.446, 8.857], [6.343, 5.666, 3.51], [9.726, 8.987, 2.072], [0.618, 4.104, 7.725], [0.322, 0.456, 6.036], [0.354, 8.75, 4.346], [8.994, 11.063, 7.512], [5.845, 9.669, 10.577], [9.546, 0.756, 1.458], [4.261, 6.363, 1.366], [7.568, 8.902, 3.95], [5.597, 8.468, 1.926], [6.22, 1.151, 8.687], [8.953, 10.448, 10.201], [8.275, 2.201, 10.193], [7.355, 6.995, 5.818], [2.193, 8.941, 8.035], [0.16, 2.976, 1.809], [9.329, 4.504, 2.849], [10.062, 2.268, 7.033], [4.238, 1.144, 2.776], [3.761, 1.549, 10.075], [8.628, 7.439, 10.738], [7.585, 8.705, 8.559], [9.655, 10.768, 4.403], [1.701, 1.152, 8.298]], "Ti": [[1.818, 1.317, 10.206], [1.352, 8.92, 9.656], [3.591, 3.422, 9.529], [9.218, 6.538, 6.191], [5.464, 2.25, 1.749], [0.487, 6.927, 4.165], [5.175, 0.33, 10.021], [5.064, 5.235, 0.227], [6.641, 7.545, 3.175], [3.738, 9.587, 7.362], [9.482, 1.04, 5.709], [7.839, 6.882, 9.212], [3.465, 8.414, 4.302]], "W": [[7.237, 3.299, 9.086], [0.11, 4.72, 1.991], [4.887, 8.408, 0.227], [5.723, 6.697, 6.483], [2.974, 0.064, 2.092], [1.218, 5.731, 7.499], [9.384, 0.861, 10.851], [9.182, 9.376, 7.954]], "Zn": [[1.226, 10.388, 4.879], [3.196, 5.524, 2.738], [9.986, 3.952, 4.655], [10.919, 1.286, 2.801], [2.257, 6.277, 10.897]]}}, "structure_relaxed_by_dft": {"cubic_cell_side_angstrom": 11.15, "positions_angstrom": {"Nb": [[3.654, 3.691, 5.714], [9.966, 7.468, 0.91], [9.459, 9.039, 3.957], [0.791, 1.996, 7.025], [7.552, 4.84, 2.335], [6.071, 1.218, 6.674]], "O": [[7.078, 3.115, 7.338], [9.175, 4.868, 6.115], [1.757, 5.213, 1.346], [6.863, 3.025, 2.567], [3.904, 10.363, 0.73], [8.071, 4.915, 9.258], [4.539, 3.597, 0.981], [9.364, 8.784, 6.255], [3.686, 3.356, 7.786], [4.509, 7.964, 7.078], [3.534, 4.221, 3.997], [3.152, 8.112, 10.757], [2.398, 6.961, 4.052], [0.172, 6.621, 6.316], [1.552, 10.458, 10.31], [2.692, 5.495, 6.62], [10.785, 9.082, 8.764], [10.031, 2.114, 4.384], [9.651, 7.048, 4.446], [3.137, 9.48, 2.925], [5.134, 5.106, 5.975], [9.145, 6.994, 8.099], [3.714, 5.207, 10.066], [4.916, 2.303, 5.606], [10.206, 5.447, 0.665], [1.94, 2.793, 5.744], [1.894, 3.094, 10.046], [0.037, 6.837, 2.44], [5.137, 7.687, 4.6], [10.994, 1.327, 10.198], [5.812, 7.114, 10.552], [1.386, 6.521, 9.123], [6.036, 1.183, 0.416], [5.677, 3.663, 9.762], [7.585, 0.996, 5.667], [5.119, 10.846, 6.537], [2.081, 1.121, 0.935], [2.881, 9.622, 5.581], [0.467, 4.89, 3.909], [0.314, 7.938, 11.121], [6.272, 6.331, 8.085], [1.411, 0.244, 3.198], [8.051, 6.882, 2.143], [6.931, 4.966, 0.587], [4.271, 10.323, 8.927], [6.363, 5.66, 3.489], [9.742, 8.994, 2.082], [0.608, 4.087, 7.752], [0.337, 0.47, 6.036], [0.344, 8.756, 4.355], [9.086, 11.035, 7.508], [5.953, 9.705, 10.668], [9.581, 0.783, 1.442], [4.265, 6.338, 1.355], [7.574, 8.917, 3.934], [5.576, 8.446, 1.931], [6.23, 1.12, 8.674], [8.98, 10.471, 10.198], [8.328, 2.246, 10.165], [7.351, 7.004, 5.78], [2.17, 8.93, 8.051], [0.167, 2.986, 1.84], [9.33, 4.517, 2.881], [10.062, 2.253, 7.072], [4.249, 1.134, 2.751], [3.796, 1.503, 10.044], [8.625, 7.49, 10.74], [7.531, 8.791, 8.588], [9.658, 10.785, 4.418], [1.764, 1.07, 8.269]], "Ti": [[1.863, 1.262, 10.169], [1.351, 8.879, 9.691], [3.625, 3.396, 9.526], [9.198, 6.575, 6.23], [5.475, 2.238, 1.724], [0.466, 6.925, 4.205], [5.238, 0.303, 10.023], [5.081, 5.235, 0.205], [6.658, 7.549, 3.172], [3.708, 9.592, 7.395], [9.477, 1.034, 5.75], [7.721, 7.001, 9.252], [3.467, 8.434, 4.337]], "W": [[7.284, 3.36, 9.071], [0.1, 4.736, 2.026], [4.892, 8.468, 0.226], [5.701, 6.714, 6.433], [2.974, 0.051, 2.074], [1.203, 5.723, 7.527], [9.42, 0.882, 10.837], [9.197, 9.338, 7.968]], "Zn": [[1.227, 10.402, 4.873], [3.192, 5.576, 2.758], [9.947, 3.961, 4.695], [10.921, 1.302, 2.835], [2.288, 6.275, 10.93]]}}, "run_times": ["melt and quench on the learned potential PET-MAD-S 1.6 (with VASP's single points, to correct its pressure), 6 runs (98 to 102 atoms): 6,781 to 11,551 s each on 4 vCPUs (AMD EPYC).", "r²SCAN+rVV10 relaxation in VASP, 6 runs (98 to 102 atoms): 754 to 3,618 s each on 16 vCPUs (AMD EPYC, Intel Xeon).", "r²SCAN response to a field in VASP, 4 runs (98 to 102 atoms): 2,570 to 4,045 s each on 16 vCPUs (AMD EPYC, Intel Xeon).", "r²SCAN+rVV10 force constants in VASP, 4 runs (98 to 102 atoms): 1,115 to 1,502 s each on 16 vCPUs (AMD EPYC, Intel Xeon).", "r²SCAN+rVV10 elastic constants in VASP, 6 runs (98 to 102 atoms): 1,902 to 3,545 s each on 16 vCPUs (AMD EPYC, Intel Xeon).", "HSE06 levels in VASP, 4 runs (98 to 102 atoms): 341 to 551 s each on 16 vCPUs (AMD EPYC, Intel Xeon).", "r²SCAN optical spectrum in VASP, 4 runs (98 to 102 atoms): 688 to 2,369 s each on 16 vCPUs (AMD EPYC, Intel Xeon).", "r²SCAN response to a field in VASP (again, by damped steps, as the Born charges had missed their sum rule) (98 atoms): 3,026 s on 16 vCPUs (Intel Xeon)."]}